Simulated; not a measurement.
{"formula": "BaSm2PtO5", "space_group": "P4/mbm", "property": "surface energy and band edges", "of": {"face": "(1 0 0)", "termination": "Sm, with 2 O at 0.22 Å beneath it as cut"}, "method": {"name": "r²SCAN on a slab, with HSE06 for the band edges that are marked so", "program": "our DFT code", "known_error": "In our tests on ten faces, ionisation energies were on average 0.4 eV off in HSE06 and 0.8 in r²SCAN, and up to 1.1 and 1.7 too low (MgO), and seven faces' affinities 0.3 and 0.4 eV off on average, and up to 0.9 and 1.2; the surface energy is untested."}, "notes": ["The band edges are the crystal's own, and leave out the face's states in the gap.", "The cut breaks 15.2 Sm–O (2.28 to 2.47 Å) and 10.1 Ba–O (2.99 Å) bonds per nm², for the two new faces together.", "The band edges leave out the 4f levels of Sm, which may really lie in the gap and set the ionisation energy or the affinity.", "The slab is bare and stoichiometric. A learned potential (PET-OMat) chose its cut and starting positions, from which r²SCAN relaxed it, with its middle held. A reconstruction may have been missed.", "The remaining notes are on the crystal's structure and ground state.", "Sm is calculated as trivalent, with its 4f electrons held in the core, so their moment and levels are left out. Its PAW file is pslibrary's, regenerated with an added f projector that was set by agreement with VASP.", "Sm's empty 4f level may really lie below the conduction band, and narrow the gap.", "The gap in r²SCAN is usually too narrow, unless a real 4f level lies inside it.", "With spin–orbit coupling a gap in r²SCAN is usually too narrow, so it needn't be nearer the real one than the gap without.", "The ground state's values with spin–orbit coupling are our DFT code's without it, plus the changes that VASP finds in r²SCAN, since our DFT code can't add it with our PAW files that hold 4f electrons in the core."], "caution": "Some of these results are doubtful; see the notes after them.", "values": {"surface_energy_J_per_m2": 1.54, "ionisation_energy_eV": 3.54, "electron_affinity_eV": 0.59, "ionisation_energy_hse06_eV": 4.22, "electron_affinity_hse06_eV": 0.33, "gap_at_face_eV": 2.2, "empty_surface_states_below_conduction_bottom_eV": 0.74, "tensile_surface_stress_averaged_over_directions_N_per_m": 0.5, "outer_atoms_move_out_from_slab_middle_A": {"Sm": -0.24}}, "structure": {"cell": {"a": 6.683, "c": 5.915}, "sites": [["Ba", "2a", 0, 0, 0], ["Sm", "4h", 0.1734, 0.6734, 0.5], ["Pt", "2d", 0, 0.5, 0], ["O", "2b", 0, 0, 0.5], ["O", "8k", 0.3603, 0.8603, 0.256]], "relaxed_in": "r²SCAN", "starting_structure": "a measured one from the Crystallography Open Database", "slab": {"atoms": 54, "thickness_A": 20.0, "surface_cell": {"a": 5.92, "b": 6.68, "gamma": 90.0}}}, "ground_state": {"method": "r²SCAN", "program": "our DFT code", "energy_above_hull_meV_per_atom": 0, "magnetic_order_without_4f_moments": "none"}, "notes_on_the_results": {"notes": ["The lowest of the face's empty states lies only 1.34 eV under the vacuum level, and so may reach well outside the face.", "The values leave out spin–orbit coupling, which takes the crystal's gap from 2.94 to 2.80 eV, and can move both band edges.", "Another cut of this face gives 1.75 J/m².", "The remaining notes are on the crystal's structure and ground state.", "The ground state's band edges weren't searched for again with spin–orbit coupling, so its gap with that may be too wide."]}, "run_times": {"this_property": ["The learned potential PET-OMat, first guess at the structure, which DFT may not use (18 atoms): 10 s on 4 vCPUs (AMD EPYC).", "The learned potential PET-OMat, screening and relaxations of candidate slabs, 3 runs (at most 128 atoms): from 1.8 min (1 face) to 13 min (13 faces) on 16 vCPUs, summing to 17 min.", "Our DFT code, r²SCAN relaxation in a fixed cell, 8 runs (cell with vacuum): from 28 s (36 atoms, 9 k-points, 6 steps) to 1.9 min (108 atoms, 6 k-points, 7 steps) on 16 vCPUs (AMD EPYC), summing to 6.8 min.", "Our DFT code, r²SCAN single point, 8 runs (cell with vacuum): from 24 s (54 atoms, 9 k-points) to 67 s (108 atoms, 6 k-points) on 16 vCPUs (AMD EPYC), summing to 5.2 min.", "Our DFT code, r²SCAN single point, 9 runs: from 14 s (18 atoms, 54 k-points) to 58 s (72 atoms, 2 k-points, cell with vacuum) on 4 vCPUs (AMD EPYC), summing to 5.0 min.", "Our DFT code, r²SCAN single point with band energies, 4 runs (cell with vacuum): from 71 s (54 atoms, 12 k-points, bands at 22 k-points) to 2.8 min (108 atoms, 6 k-points, bands at 14 k-points) on 16 vCPUs (AMD EPYC), summing to 7.2 min.", "Our DFT code, r²SCAN single point with band energies, 2 runs (18 atoms, 36 k-points, bands at 1 k-point): 11 to 12 s each on 4 vCPUs (AMD EPYC).", "Our DFT code, HSE06 single point with band energies (18 atoms, 36 k-points, bands at 3 k-points): 2.0 min on 16 vCPUs (AMD EPYC).", "Our DFT code, HSE06 single point, 4 runs (cell with vacuum): from 5.4 min (36 atoms, 9 k-points) to 85 min (54 atoms, 4 k-points) on 16 vCPUs (AMD EPYC), summing to 2.1 h.", "Together these used 44 vCPU-hours.", "These runs were for 4 cuts of its faces together."]}}